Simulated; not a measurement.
{"formula": "Tl5S2I", "space_group": "I4/mcm", "property": "Bader charges", "method": {"name": "r²SCAN+rVV10, with Bader's analysis of the density", "program": "our DFT code", "known_error": "In our tests on over 100 crystals, our DFT code's and VASP's mean charges of an element differed by 0.01 e in the median, and by about 0.3 e at most, in perchlorates, where our DFT code's match a calculation with all the electrons."}, "notes": ["A Bader charge is not an oxidation state: in a salt it's usually smaller, and in an alloy it also counts how the atoms share the space.", "Our own script averages the atoms' charges, and gives any maximum of the density on a bond between two like atoms of a non-metal or metalloid to those atoms.", "The values leave out spin–orbit coupling.", "The remaining notes are on the crystal's structure and ground state.", "Without spin–orbit coupling, a narrow gap in r²SCAN+rVV10 of a compound of Sb, Te, Hg or Tl can be too wide as well as too narrow.", "With spin–orbit coupling a gap in r²SCAN+rVV10 is usually too narrow, so it needn't be nearer the real one than the gap without."], "values": {"mean_charges_e": {"Tl": 0.51, "S": -0.99, "I": -0.57}, "mean_basin_volumes_Å3": {"Tl": 29.6, "S": 27.8, "I": 40.9}}, "structure": {"cell": {"a": 8.456, "c": 13.659}, "sites": [["Tl", "4c", 0, 0, 0], ["Tl", "16l", 0.1433, 0.6433, 0.1342], ["S", "8h", 0.3365, 0.8365, 0], ["I", "4a", 0, 0, 0.25]], "relaxed_in": "r²SCAN+rVV10", "starting_structure": "a calculated one, made by putting other elements into a structure from the Materials Project or the Crystallography Open Database and relaxing it with the learned potential PET-OMat"}, "ground_state": {"method": "r²SCAN+rVV10", "program": "our DFT code", "energy_above_hull_meV_per_atom": 18, "magnetic_order": "none"}, "run_times": {"this_property": ["Our DFT code, r²SCAN+rVV10 single point with Bader charges (16 atoms, 75 k-points): 58 s on 4 vCPUs (Intel Xeon)."]}}